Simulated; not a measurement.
{"formula": "LaGeSbO6", "space_group": "P312", "property": "electronic permittivity and Born charges", "method": {"name": "HSE06 perturbation theory, with the ions held, on the structure from r²SCAN", "program": "dft", "known_error": "In our tests of HSE06 on 19 crystals without moments, the electronic permittivity was typically 2% from the measured one, and at worst 35% too low."}, "notes": ["The indices and the reflectance, at normal incidence, hold well below the gap and above the vibrations, and the polarisability is by Clausius and Mossotti's relation. A single permittivity is a mean over directions, and the single index and the reflectance follow from the mean electronic permittivity. The principal indices are listed lowest first, and the birefringence is their spread.", "Tensors have x along a and y in the plane of a and b, and a Born tensor is that of the atom at its site's listed position, with a row for each direction of the field.", "The structure's stability wasn't tested in HSE06.", "The values leave out spin–orbit coupling.", "The remaining notes are on the crystal's structure and ground state.", "The gap in r²SCAN is typically 20 to 30% too narrow, by our tests."], "values": {"electronic_permittivity": 3.52, "refractive_index": 1.88, "principal_refractive_indices": [1.835, 1.897, 1.897], "birefringence": 0.061, "reflectance_below_the_gap": 0.093, "electronic_polarisability_Å3_per_formula_unit": 13.0, "electronic_permittivity_tensor": [[3.6, 0, 0], [0, 3.6, 0], [0, 0, 3.37]], "born_charges_e": [{"site": "La", "mean": 4.38, "tensor": [[4.03, 0, 0], [0, 4.03, 0], [0, 0, 5.09]]}, {"site": "Ge", "mean": 3.96, "tensor": [[4.38, 0, 0], [0, 4.38, 0], [0, 0, 3.11]]}, {"site": "Sb", "mean": 4.49, "tensor": [[4.89, 0, 0], [0, 4.89, 0], [0, 0, 3.7]]}, {"site": "O", "mean": -2.14, "tensor": [[-2.28, -0.12, 0.32], [-0.09, -2.15, -0.63], [0.38, -0.65, -1.98]]}]}, "structure": {"cell": {"a": 5.127, "c": 5.246}, "sites": [["La", "1a", 0, 0, 0], ["Ge", "1d", "1/3", "2/3", 0.5], ["Sb", "1f", "2/3", "1/3", 0.5], ["O", "6l", 0.0116, 0.3803, 0.2933]], "relaxed_in": "r²SCAN", "starting_structure": "a calculated one, made by putting other elements into a structure from the Materials Project or the Crystallography Open Database and relaxing it with the learned potential PET-OMat"}, "ground_state": {"method": "r²SCAN", "program": "dft", "energy_above_hull_meV_per_atom": 0, "magnetic_order": "none"}, "run_times": {"this_property": ["HSE06 single point (9 atoms, 3×3×3 k-mesh): 8 s on 16 vCPUs (AMD EPYC).", "HSE06 DFPT permittivity and Born charges with their ground state (9 atoms, 3×3×3 k-mesh, further k-points of its own for the field's response): 23 s on 16 vCPUs (AMD EPYC).", "Together these used 8.3 vCPU-minutes."]}}